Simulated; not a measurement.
{"formula": "SrMg2NiF8", "space_group": "Cmmm", "property": "lattice thermal conductivity", "of": {"temperature_K": 300}, "method": {"name": "harmonic phonons by finite displacements in r²SCAN+U", "program": "Our DFT code for the forces and phonopy 4.13 for the interpolation, with our own scripts for the force constants and sums", "known_error": "In our tests of r²SCAN, 11 of 136 crystals with a measured structure had an imaginary mode, and in 7 crystals whose lowest mode was at 20i to 73i cm⁻¹, VASP's lay within 9 cm⁻¹ of it."}, "notes": ["Its magnetic state has less symmetry than its space group, as has any distortion that comes with it, which can split modes, and where it makes two kinds of one named point, the softer is listed.", "Wavevectors q are in the reciprocal axes of the conventional cell.", "The remaining notes are on the crystal's structure and ground state.", "In our tests on five chlorides and bromides, the gap in r²SCAN with a U was up to 1.5 eV too narrow. We have tested no fluoride, whose gap may be several eV too narrow.", "r²SCAN+U can choose the wrong magnetic order, or give one to a crystal that really has none."], "caution": "Some of these results are doubtful; see the notes after them.", "values": {"conductivity_W_per_m_K": null}, "structure": {"cell": {"a": 6.789, "b": 7, "c": 6.477}, "sites": [["Sr", "2a", 0, 0, 0], ["Mg", "4l", 0, 0.5, 0.2648], ["Ni", "2d", 0, 0, 0.5], ["F", "4i", 0, 0.3327, 0], ["F", "4j", 0, 0.3014, 0.5], ["F", "8o", 0.2129, 0, 0.2864]], "relaxed_in": "r²SCAN+U (U = 2.4 eV on Ni)", "starting_structure": "a calculated one from the Alexandria database"}, "ground_state": {"method": "r²SCAN+U", "program": "our DFT code", "energy_above_hull_meV_per_atom": 94, "magnetic_order": "antiferromagnetic", "kind_of_order_is_decided_in_this_method": false}, "notes_on_the_results": {"notes": ["No conductivity was calculated, since the Boltzmann equation needs every phonon to be real.", "There are imaginary modes at 1 of the 9 wavevectors that were calculated. The lowest calculated mode is 33i cm⁻¹ at q = (2/3, 0, 1/2). It has 60% of its kinetic energy on F, 29% on Sr and 11% on Mg. F moves furthest. So the crystal would distort at 0 K, unless zero-point motion prevents it. Heat can make such a structure stable, which harmonic phonons can't show.", "The remaining notes are on the crystal's structure and ground state.", "The magnetic order is undecided, since the lowest states are too close to rank with confidence.", "The gap depends on the order: in r²SCAN+U and on the same k-points, another state, with a net moment of 2.0 μB per formula unit, has a gap that is 0.14 eV narrower."]}, "run_times": {"this_property": ["Our DFT code, r²SCAN+U single point (24 atoms, 32 k-points, spin-polarised): 46 s on 4 vCPUs (Intel Xeon).", "Our DFT code, r²SCAN+U single point, 111 runs (spin-polarised): from 8 s (24 atoms, 32 k-points) to 5.2 min (144 atoms, 6 k-points) on 16 vCPUs, summing to 70 min.", "Our DFT code, PBEsol+U single point (24 atoms, 36 k-points, spin-polarised): 22 s on 4 vCPUs (Intel Xeon).", "Our DFT code, PBEsol+U single point (24 atoms, 120 k-points, spin-polarised): 12 s on 16 vCPUs (Intel Xeon).", "Our DFT code, PBEsol+U relaxation (24 atoms, 36 k-points, spin-polarised, 6 steps): 18 s on 16 vCPUs (Intel Xeon).", "Our DFT code, PBEsol+U single point with band energies, 3 runs (24 atoms, 120 k-points, spin-polarised): from 9 s (bands at 33 k-points) to 44 s (bands at 95 k-points) on 16 vCPUs, summing to 89 s.", "Our DFT code, PBEsol+U DFPT permittivity and Born charges with their ground state (24 atoms, 36 k-points, further k-points of its own for the field's response, spin-polarised): 20 s on 16 vCPUs (AMD EPYC).", "phonopy, phonon spectrum and thermal properties from given force constants (12 atoms): 3 s on 4 vCPUs (AMD EPYC).", "phonopy, phonon density of states from given force constants (12 atoms): 2 s on 4 vCPUs (AMD EPYC).", "Together these used 19 vCPU-hours."]}}